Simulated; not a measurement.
{"formula": "Hf2(PO4)2(SO4)", "space_group": "Cc", "property": "surface energy and band edges", "of": {"face": "(2 0 -1)", "terminations": ["O, with Hf at 0.39 Å beneath it as cut", "O, with P at 0.16 Å beneath it as cut"]}, "method": {"name": "r²SCAN on a slab", "program": "dft"}, "notes": ["The cut breaks 7.1 Hf–O (2.03 to 2.20 Å) and 1.4 P–O (1.53 Å) bonds per nm², for the two new faces together.", "The slab's two sides differ, so its energy and stress are their means, and any pair of numbers is in the order of the terminations.", "The slab is bare and stoichiometric. A learned potential (PET-OMat) chose its cut.", "The values leave out spin–orbit coupling.", "The remaining notes are on the crystal's structure and ground state.", "The gap in r²SCAN is typically 20 to 30% too narrow, by our tests."], "caution": "Some of these results are doubtful; see the notes after them.", "structure": {"cell": {"a": 15.363, "b": 8.843, "c": 9.178, "beta": 124.27}, "sites": [["Hf", "4a", 0, 0.2397, 0], ["Hf", "4a", 0.2163, 0.2516, 0.6455], ["P", "4a", 0.1081, 0.0335, 0.8229], ["P", "4a", 0.2479, 0.3921, 0.3245], ["S", "4a", 0.4642, 0.1054, 0.8215], ["O", "4a", 0.0383, 0.1346, 0.8528], ["O", "4a", 0.0341, 0.0641, 0.1603], ["O", "4a", 0.0578, 0.3263, 0.4772], ["O", "4a", 0.1481, 0.3238, 0.1642], ["O", "4a", 0.1771, 0.0674, 0.483], ["O", "4a", 0.1761, 0.1324, 0.7888], ["O", "4a", 0.2485, 0.3671, 0.49], ["O", "4a", 0.2497, 0.4378, 0.7953], ["O", "4a", 0.3451, 0.3168, 0.3492], ["O", "4a", 0.3718, 0.1765, 0.804], ["O", "4a", 0.4614, 0.0576, 0.3474], ["O", "4a", 0.4623, 0.1299, 0.6622]], "relaxed_in": "r²SCAN", "starting_structure": "a calculated one from the Materials Project", "slab": {"atoms": 102, "thickness_A": 21.9, "surface_cell": {"a": 8.84, "b": 9.13, "gamma": 119.0}}}, "values": {"mean_surface_energy_J_per_m2": null, "ionisation_energy_eV": null, "electron_affinity_eV": null}, "ground_state": {"method": "r²SCAN", "program": "dft", "energy_above_hull_meV_per_atom": 0, "magnetic_order": "none"}, "notes_on_the_results": {"notes": ["As cut, the slab has an electric field inside, from a polar cut or from charge that passes between its sides, and it wasn't relaxed. Another termination of this face needn't have one. Such a field tilts a slab's levels, and makes its energy depend on its thickness. So its figures are unreliable, and none is given as a value."], "on_the_method": {"known_error": "None applies, since it gives no value."}}, "run_times": {"this_property": ["The learned potential PET-OMat, first guess at the structure, which DFT may not use (34 atoms): 11 s on 4 vCPUs (Intel Xeon).", "The learned potential PET-OMat, screening and relaxations of candidate slabs, 7 runs: from 2.4 min (at most 128 atoms, 1 face) to 23 min (at most 128 atoms, 12 faces) on 16 vCPUs, summing to 47 min.", "r²SCAN single point, 26 runs: from 13 s (34 atoms, 36 k-points) to 19 min (170 atoms, 35 k-points, cell with vacuum) on 16 vCPUs, summing to 1.7 h.", "r²SCAN relaxation in a fixed cell, 3 runs (cell with vacuum): from 2.7 min (68 atoms, 4 k-points, 28 steps) to 3.6 min (102 atoms, 20 k-points, 5 steps) on 16 vCPUs, summing to 9.4 min.", "r²SCAN single point with band energies (102 atoms, 42 k-points, bands at 17 k-points, cell with vacuum): 5.0 min on 16 vCPUs (AMD EPYC).", "r²SCAN single point with band energies (34 atoms, 16 k-points, bands at 1 k-point): 28 s on 4 vCPUs (Intel Xeon).", "HSE06 single point with band energies (34 atoms, 16 k-points, bands at 3 k-points): 83 s on 16 vCPUs (Intel Xeon).", "HSE06 single point (68 atoms, 9 k-points, cell with vacuum): 4.8 min on 16 vCPUs (Intel Xeon).", "Together these used 46 vCPU-hours.", "These runs were for 6 cuts of its faces together."]}}